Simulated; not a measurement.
{"formula": "KCoF3", "space_group": "Pm-3m", "property": "the elastic constants, and the bulk, shear and Young's moduli, in a hybrid", "method": {"name": "small strains in a hybrid, starting from the crystal as relaxed in r²SCANh", "program": "dft", "run_in": "r²SCANh", "as_run": ["There are no reliable elastic constants in r²SCANh. A cell loses over half of its gap, as it does where the electrons end in another state."], "in_general": "The crystal is strained slightly along each independent direction, in the hybrid that relaxed it and its own magnetic order. Each cell's atoms are relaxed on a coarse k-mesh, and r²SCAN's change of stress on a fine one corrects for that, except in a magnetic or correlated insulator, or where a strain nearly closes r²SCAN's gap. The moduli are Hill's means at 0 K. The DFT code relaxes the crystal and each strained cell's atoms, and gives the stresses. Our own scripts combine them and fit the constants."}, "caution": "Some of these results are doubtful; see the notes after them.", "values": {"bulk_modulus_in_GPa": null, "shear_modulus_in_GPa": null, "Young's_modulus_in_GPa": null}, "structure": {"cell": {"a": 4.048}, "sites": [["K", "1a", 0, 0, 0], ["Co", "1b", 0.5, 0.5, 0.5], ["F", "3c", 0, 0.5, 0.5]], "relaxed_in": "r²SCANh", "starting_structure": "a measured one from the Crystallography Open Database"}, "notes_on_the_results": {"notes": ["There are no reliable elastic constants in r²SCANh. A cell loses over half of its gap, as it does where the electrons end in another state.", "A linear fit to the stresses all the same gives, in GPa, C₁₁ = 149, C₁₂ = 51.6, C₄₄ = 36.7 (atoms relaxed under strains of about 1%, averaged over magnetic domains). Hill's mean of those gives a bulk modulus of 84.1 GPa and a shear modulus of 41.1 GPa. These numbers may be far off, and don't count as results."]}, "run_times": {"this_calculation": ["r²SCANh relaxation in a fixed cell for the elastic constants, 5 runs (10 atoms, 108 k-points, spin-polarised): from 98 s (1 step) to 14 min (7 steps) on 16 vCPUs (AMD EPYC), summing to 26 min."]}}